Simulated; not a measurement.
{"formula": "Tl2O3", "space_group": "Ia-3", "property": "relaxed structure and ground state", "method": {"name": "BEEF-vdW", "program": "VASP 6.6.1", "in_general": "The crystal is relaxed with density functional theory in VASP, a plane-wave PAW code, using BEEF-vdW, a nonlocal van der Waals functional that was trained on molecules, solids and surfaces, with spin. DFT starts from a learned potential's guess (PET-MAD or PET-OMat) where that lies near the starting structure, and from the starting structure too where the guess goes far. A few collinear magnetic orders are tried wherever a moment survives, and the relaxation keeps the starting symmetry unless such an order lowers it. All this is at 0 K, for perfectly ordered crystals, without zero-point energy, spin–orbit coupling or a Hubbard U. VASP gives the energies, forces and stresses, and our own optimiser moves the atoms and the cell, with the stress corrected for the finite cutoff."}, "structure": {"cell": {"a": 10.838}, "sites": [["Tl", "8a", 0, 0, 0], ["Tl", "24d", 0.2829, 0, 0.25], ["O", "48e", 0.0957, 0.138, 0.6335]], "relaxed_in": "BEEF-vdW", "starting_structure": "a measured one from the Crystallography Open Database", "before_relaxation": {"space_group": "Ia-3", "cell": {"a": 10.536}, "sites": [["Tl", "8a", 0, 0, 0], ["Tl", "24d", 0.2843, 0, 0.25], ["O", "48e", 0.1069, 0.1482, 0.6397]]}}, "values": {"volume_Å3_per_atom": 15.91, "density_g_per_cm3": 9.53, "formation_energy_eV_per_atom": -0.629, "band_gap_eV": 0.0, "magnetic_order": "none"}, "measured": ["Measured at an unlisted temperature: a = 10.536 Å (Berastegui et al., Solid State Sciences 6, 433, 2004; COD 1535188). The relaxed volume is 8.8% larger. In the measured cell, the relaxed fractional coordinates put every atom within 0.18 Å of its measured place. One Tl atom's 6 nearest O in the measured crystal lie at a mean of 2.42 Å, and in the relaxed one the same atoms lie at a mean of 2.33 Å. Either the calculation or the measurement may be at fault, since published coordinates are often much less sure than the cell."], "notes_on_the_results": {"notes": ["Relaxed Tl₂O₃: space group Ia-3, 40 atoms in the primitive cell, 15.91 Å³ per atom, 9.53 g/cm³", "Neighbours: Tl1 has 6 O at 2.33 Å [TlO₆ octahedron, angles 81 to 99°]. Tl2 has 6 O (2 at 2.27, 2 at 2.36 and 2 at 2.37 Å). O has 4 Tl at 2.27 to 2.37 Å. The shortest Tl–Tl distance is 3.59 Å.", "DFT ends in this structure both from the starting structure and from a learned potential's guess.", "Formation energy: −0.629 eV per atom, from hcp Tl (space group P6_3/mmc) and O₂ molecules.", "Magnetism: no moments survive from a start with parallel spins.", "Band gap (BEEF-vdW): none, or under 0.05 eV, as the valence and conduction bands touch or nearly do. The density of states at the Fermi level, averaged over about 0.1 eV, is 0.09 per eV per atom."]}, "run_times": {"this_calculation": ["The learned potential PET-MAD, first guess at the structure, which DFT may not use (40 atoms): 13 s on 4 vCPUs (Intel Xeon).", "VASP, BEEF-vdW single point, 3 runs (40 atoms): from 2.6 min (2×2×2 k-mesh, spin-polarised, light settings) to 8.7 min (5×5×5 k-mesh) on 32 vCPUs (AMD EPYC), summing to 15 min.", "The learned potential PET-OMat, finite-difference Hessian to precondition DFT's relaxation, 2 runs (40 atoms): 10 s each on 4 vCPUs (AMD EPYC).", "VASP, BEEF-vdW relaxation, 2 runs (40 atoms): 9.8 min (3×3×3 k-mesh, 5 steps) and 10 min (32 k-points, 3 steps) on 32 vCPUs (AMD EPYC).", "VASP, BEEF-vdW single point with band energies (40 atoms, 5×5×5 k-mesh, bands at 21 k-points): 16 min on 32 vCPUs (AMD EPYC).", "Together these used 27 vCPU-hours."]}}